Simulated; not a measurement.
{"formula": "NaBa4P3O", "space_group": "I4/mcm", "property": "spin–orbit splittings at the band edges", "method": {"name": "r²SCAN with spin–orbit coupling", "program": "dft", "known_error": "In our tests on 11 semiconductors with no atom heavier than tellurium, r²SCAN's split-off energies were typically 5% under the measured ones (in Carrier and Wei, arXiv:cond-mat/0403409), while its gaps are usually too narrow, and its spin splittings have had only one test against measurement (Sakano et al., arXiv:1205.3005)."}, "notes": ["The bands, and so the gap, were made self-consistent with spin–orbit coupling, with no atom moved.", "The crystal has an inversion, which with time reversal keeps every level twofold, so no band's spins are split.", "Coordinates of k are in the reciprocal axes of the conventional cell.", "The remaining notes are on the crystal's structure and ground state.", "The gap in r²SCAN+rVV10 is typically 20 to 30% too narrow, by our tests."], "structure": {"cell": {"a": 7.976, "c": 15.835}, "sites": [["Na", "4c", 0, 0, 0], ["Ba", "16l", 0.1733, 0.6733, 0.149], ["P", "4a", 0, 0, 0.25], ["P", "8h", 0.3987, 0.8987, 0], ["O", "4b", 0, 0.5, 0.25]], "relaxed_in": "r²SCAN+rVV10", "starting_structure": "a guess, made by putting other elements into a known structure and scaling its cell"}, "values": {"r²SCAN_gap_without_the_coupling_eV": 1.23, "r²SCAN_gap_with_the_coupling_eV": 1.23, "valence_top_at": "Γ", "conduction_bottom_at": "zone-boundary point k = (0.5, 0.5, 0)", "valence_spin_splitting_meV": 0, "valence_spin_splitting_coefficient_α_eV_Å": 0, "conduction_spin_splitting_meV": 0, "conduction_spin_splitting_coefficient_α_eV_Å": 0}, "ground_state": {"method": "r²SCAN+rVV10", "program": "dft", "energy_above_hull_meV_per_atom": 11, "magnetic_order": "none"}, "notes_on_the_results": {"notes": ["Without the coupling, neither edge is a threefold level that lies clear of the other bands, so no split-off energy is given."]}, "run_times": {"this_property": ["r²SCAN single point, 2 runs (18 atoms): 6 s (16 k-points) and 11 s (75 k-points) on 4 vCPUs (Intel Xeon).", "r²SCAN single point with band energies, 2 runs (18 atoms, 16 k-points): 15 s (bands at 41 k-points) and 22 s (bands at 46 k-points) on 16 vCPUs (Intel Xeon).", "r²SCAN+SOC single point with band energies (18 atoms, 16 k-points, with a search for the band edges over many further k-points): 38 s on 16 vCPUs (Intel Xeon).", "Together these used 21 vCPU-minutes."]}}